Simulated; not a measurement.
{"property": "adsorption energy", "adsorbate": "SiF4", "adsorbate_name": "silicon tetrafluoride", "adsorbate_formula": "F4Si", "surface": "Ru(0001), with a quarter layer of O in hcp hollows (2×2)", "series": ["Adsorption of the compounds SiX4 on Ru(0001), with a quarter layer of O in hcp hollows (2×2), changing the ligands", "Adsorption of the compounds MF4 on Ru(0001), with a quarter layer of O in hcp hollows (2×2), changing the central atom M", "Adsorption of SiF4 on metals with adsorbed O, changing the metal, with its usual cover of O", "Adsorption of SiF4 on the metals, nitrides and oxides that meet in selective deposition, changing the surface", "Adsorption of SiF4 on Ru(0001), changing how the surface is ended"], "definition": "The energy of the slab with one adsorbate, less those of the relaxed clean slab and the free adsorbate, so that a negative one means binding. It has no zero-point, thermal or spin–orbit term.", "method": "Plane-wave PAW DFT, with a dipole correction and Gaussian smearing of 0.2 eV, extrapolated to none. r²SCAN+rVV10 relaxed the slabs at a cutoff of 570 eV with a shifted 2×2 mesh, and their energies are single points with a shifted 3×3 mesh. rev-vdW-DF2 and vdW-DF2 each relaxed the lowest structure and its references again, with no search of its own (so a looser form may be lower in it) and with the slab scaled to its own lattice, at 510 eV (570 for vdW-DF2). The free adsorbate is in a box, at Γ with 0.01 eV of smearing. The DFT code's cutoffs are the middle of a smooth edge, and its single points have its search for lower electronic states. The slab's runs have no spin.", "slab": "The slab was cut from the bulk crystal, with 4 atomic layers. The lowest 2 are held at the bulk's places. Its cell has 64 Ru and 4 O, and one adsorbate on one side, which is 0.99 per nm².", "search": "The learned potential PET-MAD with D3 and another learned potential proposed poses from 208 starts and 48 further moves. DFT took a few steps in 10 trials, and went on to relax 4. The search was for the whole molecule, and didn't look for its reactions, whose products may lie much lower. Starts were put in contact, so a barrier may lie between the gas and a structure here.", "known_errors": "This sort of face wasn't checked against measurements. On others r²SCAN+rVV10 mostly bound small adsorbates too strongly, with mean errors of 23% for atoms, radicals and CO on bare metals, 31% for other molecules there and 41% on bare conducting compounds. Against the RPA on its own structures, on Cu, Ru, Mo and TiN, r²SCAN+rVV10 bound molecules more strongly by 0.42 eV on average (44%, in 38 cases), and atoms and radicals by 0.45 eV (12%, in 17). rev-vdW-DF2 did so by 21% and 13%. In 70 random cases, two searches that were at least as thorough as this one differed by over 0.05 eV in five (by up to 1.2 eV, or about 50%), and in a sixth only one of them found a minimum with the molecule whole. So a lower structure is missed in a few per cent or more. In 25 cases, 1.3 to 2 times the area moved the energy by 0.02 eV on average (1%), and 0.19 at most. On ten metallic faces two more held layers moved CO's and O's energies by 0.06 eV on average (2%), and by 0.13 at most.", "adsorption_energy_eV": {"r²SCAN+rVV10": -0.46, "rev-vdW-DF2": -0.28, "vdW-DF2": -0.3}, "agreement": "The 3 functionals agree on the sign. They span 0.18 eV, or 39% of r²SCAN+rVV10's value.", "in_r²SCAN+rVV10": {"geometry": {"about": "A bond here is a distance within 0.4 Å of the sum of two covalent radii, or 0.3 Å with H, and a partial one within about 0.7 Å.", "binding": "Its F is near enough to the surface's Ru for a long or partial bond.", "bonds_to_the_surface": {"adsorbate F (which had bonds to 1 Si) to surface Ru": {"ang": [2.52], "bond_index_ICOBI": [0.05]}}, "height_of_its_lowest_F_over_the_outermost_O_ang": 1.31, "its_most_changed_bonds_free_and_adsorbed_ang": {"Si–F": [[1.559, 1.58], [1.559, 1.555], [1.559, 1.556], [1.559, 1.557]]}, "largest_move_in_the_slab_but_for_H_ang": {"O": 0.02}, "shortest_distance_to_its_periodic_images_ang": 8.21}, "parts_of_the_energy_eV": {"straining_the_slab": 0.01, "straining_the_adsorbate": 0.02, "joining_the_two_in_those_shapes": -0.49}, "rVV10's_term_within_the_whole_eV": -0.26, "bader_charges_e": {"net_on_the_adsorbate's_atoms": -0.03, "at_its_closest_bonds_before_and_after": {"adsorbate F (which had bonds to 1 Si)": [-0.85, -0.87], "surface Ru": [-0.01, 0.06]}}, "dipole_of_the_free_adsorbate_debye": 0.0, "work_function_clean_and_covered_eV": [5.29, 5.06], "d_band_centre_of_the_clean_site_from_the_fermi_level_eV": {"Ru": -1.64}, "vibrations": {"about": "Harmonic and unscaled. The slab is fixed. Modes against the surface are rough, and those under 100 cm⁻¹ aren't listed.", "free_per_cm": [1028, 1026, 1025, 790, 381, 380, 380, 260, 259], "adsorbed_per_cm": [1038, 1027, 964, 779, 383, 370, 364, 260, 259], "change_of_zero_point_energy_on_adsorption_eV": 0.01}, "other_relaxed_structures": [{"binding": "Its Si is bonded to 1 O of the surface; 1 of its F is bonded to 1 Ru of the surface.", "closest_bonds": ["adsorbate Si (which had bonds to 4 F) to surface O (which had bonds to 3 Ru), 1.71 Å", "adsorbate F (which had bonds to 1 Si) to surface Ru, 2.11 Å"], "energy_from_the_same_zero_eV": -0.16}], "structure": {"about": "In Å, from the slab's nearest atom, with z along the outward normal.", "cell_ang": [[10.788, 0.0, 0.0], [-5.394, 9.343, 0.0], [0.0, 0.0, 24.0]], "adsorbate": ["Si -0.96 -0.57 3.71", "F -2.36 0.11 3.64", "F -0.26 -0.16 5.04", "F -1.06 -2.12 3.63", "F -0.07 -0.04 2.52"], "nearest_atoms_of_the_slab": ["Ru 0.00 0.00 0.00", "O -2.67 -1.55 1.22", "O 0.01 3.10 1.21", "O 2.70 -1.56 1.21", "Ru -1.26 -2.39 0.08", "Ru -2.70 0.09 0.07", "Ru -1.42 2.30 0.08", "Ru 1.28 -2.39 0.08", "Ru 1.44 2.29 0.08", "Ru 2.71 0.09 0.08"]}}, "as_the_other_functionals_relaxed_it": {"rev-vdW-DF2": {"lattice_longer_by_percent": 0.5, "distance_from_its_F_to_Ru_ang": 2.73}, "vdW-DF2": {"lattice_longer_by_percent": 3.6, "binding": "No atom of it is within bonding distance of the surface, and it has no ordinary hydrogen bond.", "distance_from_its_F_to_Ru_ang": 3.0}}, "orbital_levels_from_the_vacuum_eV": {"about": "An empty level within 1.2 eV of the vacuum is left out.", "r²SCAN+rVV10": {"free_adsorbate": {"highest_filled": -11.15}}}, "runs_below": "They are those on the slab with its adsorbate, and any that ran out of memory. The references' had like inputs, and are left out with their warnings. The first steps were stopped after six on purpose, which the DFT code can call a failure.", "run_times": ["relaxations with a learned potential, and not DFT (73 atoms): 17 s on one shared H100.", "search for poses with the learned potential PET-MAD-S 1.6.0 and D3 (73 atoms): 755 s on 16 vCPUs (Intel Xeon).", "r²SCAN+rVV10 first steps from several poses in the DFT code, 3 runs (73 atoms): 608 to 860 s each on 8 vCPUs (AMD EPYC, Intel Xeon).", "r²SCAN+rVV10 relaxation, 3 runs (73 atoms): 78 to 161 s each on 8 vCPUs (AMD EPYC, Intel Xeon).", "r²SCAN+rVV10 forces at displaced structures, for vibrations, in the DFT code (73 atoms): 1,414 s on 8 vCPUs (AMD EPYC).", "r²SCAN+rVV10 single point, 3 runs (73 atoms): 285 to 1,207 s each on 8 vCPUs (AMD EPYC, Intel Xeon).", "rev-vdW-DF2 relaxation (73 atoms): 287 s on 8 vCPUs (Intel Xeon).", "rev-vdW-DF2 single point (73 atoms): 111 s on 8 vCPUs (Intel Xeon).", "vdW-DF2 relaxation (73 atoms): 921 s on 8 vCPUs (Intel Xeon).", "vdW-DF2 single point (73 atoms): 226 s on 8 vCPUs (Intel Xeon)."]}